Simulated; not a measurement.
{"formula": "YNb6Sn6", "space_group": "P6/mmm", "property": "relaxed structure and formation energy", "method": {"name": "r²SCAN", "program": "dft", "known_error": "On alloys and other crystals with few anions or none in our tests, it missed measured formation enthalpies by 0.05 eV per atom and volumes by 1.5% on average. Its competing phases and elements may have used one too. Put on one zero, their energies agreed within 0.13 meV per atom in nine of ten, but about one magnetic run in fifty ended in another state."}, "notes": ["A learned potential took the relaxation's first steps, and DFT finished it. No distortion of lower symmetry was looked for, except any that an order of spins or orbitals brings, so the crystal may be unstable against one.", "The values with spin–orbit coupling rest on a further run, with no atom moved. All the others leave it out.", "The hull is built from a list of measured and predicted phases of these elements, in the same method. Most of those were relaxed by a learned potential and then loosely by DFT, which in a few left the potential's cell as it was.", "In our tests the cohesive energies of 22 transition metals missed by 0.4 eV per atom on average, and a compound carries its elements' errors in proportion.", "The states at the Fermi level are averaged over about 0.1 eV.", "A label such as Sn1 counts that element's sites, in the structure's order.", "Our list of phases has no other structure of this formula, so none was compared.", "r²SCAN puts grey tin, the reference for Sn, about 0.1 eV per atom too far below white tin, the metal (against the real difference in Mehl et al., arXiv:2010.07168). So a metal's formation energy can be about 0.1 eV too high for each Sn atom, as our fit to measured intermetallics also finds, with a wide scatter. That changes its energy above the hull only where elemental Sn is a competing phase."], "structure": {"cell": {"a": 5.779, "c": 9.613}, "sites": [["Y", "1a", 0, 0, 0], ["Nb", "6i", 0.5, 0, 0.2496], ["Sn", "2c", "1/3", "2/3", 0], ["Sn", "2d", "1/3", "2/3", 0.5], ["Sn", "2e", 0, 0, 0.3252]], "relaxed_in": "r²SCAN", "before_relaxation": {"source": "a measured one from the Crystallography Open Database", "space_group": "P6/mmm", "cell": {"a": 5.75, "c": 9.5}, "sites": [["Y", "1a", 0, 0, 0], ["Nb", "6i", 0.5, 0, 0.2493], ["Sn", "2c", "1/3", "2/3", 0], ["Sn", "2d", "1/3", "2/3", 0.5], ["Sn", "2e", 0, 0, 0.3295]]}}, "values": {"formation_energy_eV_per_atom": -0.36, "energy_above_hull_meV_per_atom": 0, "cohesive_energy_eV_per_atom": 5.15, "band_gap_eV": 0.0, "states_at_fermi_level_per_eV_per_atom": 0.17, "unenhanced_sommerfeld_coefficient_mJ_per_K2_per_mol_of_atoms": 0.4, "density_g_per_cm3": 8.11, "volume_Å3_per_atom": 21.39, "magnetic_order": "none", "formation_energy_with_spin_orbit_eV_per_atom": -0.361, "band_gap_with_spin_orbit_eV": 0.0, "states_at_fermi_level_with_spin_orbit_per_eV_per_atom": 0.17, "dimensions_of_bonding": 3, "is_polar": false, "nearest_neighbours_Å": {"Nb–Nb": 2.89, "Nb–Sn": 2.92, "Y–Sn": 3.13}, "neighbours": {"Y": "8 Sn (2 at 3.13 and 6 at 3.34 Å)", "Nb": "4 Nb at 2.89 Å and 6 Sn (2 at 2.92, 2 at 2.93 and 2 at 2.98 Å)", "Sn1": "6 Nb at 2.92 Å, 3 Y at 3.34 Å and 3 Sn at 3.34 Å", "Sn2": "6 Nb at 2.93 Å and 3 Sn at 3.34 Å", "Sn3": "6 Nb at 2.98 Å, 1 Y at 3.13 Å and 1 Sn at 3.36 Å"}, "shortest_distances_of_other_pairs_Å": {"Y–Nb": 3.76}, "lowest_mixture_of_other_formulas": [{"formula": "YNb6Sn5", "space_group": "R-3m", "share_of_atoms": 0.923, "formation_energy_eV_per_atom": -0.367, "structure_is_by_analogy": true}, {"formula": "Sn", "share_of_atoms": 0.077}], "energy_above_that_mixture_meV_per_atom": -21}, "measured": ["Measured at an unlisted temperature: a = 5.750 Å and c = 9.500 Å (Yue and Lei, Inorganic Chemistry, 2012; COD 4328405). The relaxed volume is 2.2% larger. In the measured cell, the relaxed fractional coordinates put every atom within 0.05 Å of its measured place.", "Measured: volume 20.92 Å³/atom (293 K, diffraction)."], "notes_on_the_results": {"notes": ["The formation energy is relative to hcp Y (ferromagnetic in r²SCAN, unlike the real metal; the moments lower it by about 40 meV per atom), bcc Nb and grey Sn.", "The relaxed crystal is itself among the listed phases, and the Materials Project or the COD lists a sample in its space group.", "No lower state came from starting with parallel spins."]}, "run_times": {"relaxation_and_ground_state": ["r²SCAN single point, 5 runs (13 atoms): from 10 s (144 k-points, light settings) to 19 s (144 k-points, spin-polarised, light settings) on 4 vCPUs, summing to 78 s.", "r²SCAN relaxation (13 atoms, 196 k-points, 5 steps): 9 s on 16 vCPUs (AMD EPYC).", "r²SCAN single point with band energies (13 atoms, 196 k-points, bands at 90 k-points): 12 s on 16 vCPUs (AMD EPYC).", "r²SCAN single point with density of states (13 atoms, 75 k-points, 600-point k-mesh for the density of states): 15 s on 4 vCPUs (AMD EPYC).", "r²SCAN+SOC single point with density of states (13 atoms, 75 k-points, 600-point k-mesh for the density of states): 15 s on 16 vCPUs (AMD EPYC).", "Together these used 16 vCPU-minutes."]}}